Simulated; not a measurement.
{"series": "A molecule breaks one of its bonds on a bare surface (the surface: bare Ag(111))", "what_changes": "the etchant", "about": "These values are gathered from the members' own records, and the series may have further members that aren't given here. A pair of members is compared in the methods that have both. The methods disagree on it if two put it in opposite orders, each by more than any stated margin, and it's otherwise too close to tell if one is within that margin. Signs are counted likewise. A percentage is null where the mean size is within the margin. Agreement between methods doesn't show that they're right.", "quantities": [{"quantity": "the barrier from the lowest earlier minimum on the surface to the saddle, in eV", "methods_and_checks": ["Plane-wave PAW DFT on slabs in the DFT code, with no zero-point terms. A learned potential proposed the structures, r²SCAN+rVV10 converged them, and any other method is a single point on those. This sort of step hasn't been checked against measurements. Where 17 saddles from the same search were set against experiments, mostly for small molecules on silicon and metals, r²SCAN+rVV10's energy from the gas was off by 0.38 eV on average (70% of their mean size), and too low in 16. In a related check of 14 measured bonds of H, O, Cl and I atoms to metals, r²SCAN+rVV10 overbound by a mean 12% (28% in the four with a halogen), where RPBE erred by 5%. RPBE has no dispersion term, so can put a state that dispersion binds, as it does a large adsorbed molecule, far too high. The methods' agreement is therefore also counted without it."], "members": [{"member": "CCl₄", "r²SCAN+rVV10": 0.18, "rev-vdW-DF2": 0.21, "RPBE": 0.32}, {"member": "CF₄", "r²SCAN+rVV10": 1.97, "rev-vdW-DF2": 1.95, "RPBE": 2.09}, {"member": "CHF₃", "r²SCAN+rVV10": 1.88, "rev-vdW-DF2": 1.93, "RPBE": 2.07}, {"member": "CH₃Cl", "r²SCAN+rVV10": 0.86, "rev-vdW-DF2": 0.94, "RPBE": 1.02}, {"member": "CH₃F", "r²SCAN+rVV10": 1.42, "rev-vdW-DF2": 1.51, "RPBE": 1.63}, {"member": "ClF₃", "note": "A path with no barrier was found."}, {"member": "Cl₂", "note": "A path with no barrier was found."}, {"member": "HBr", "r²SCAN+rVV10": 0.16, "rev-vdW-DF2": 0.22, "RPBE": 0.39}, {"member": "HCl", "r²SCAN+rVV10": 0.43, "rev-vdW-DF2": 0.51, "RPBE": 0.75}, {"member": "HF", "r²SCAN+rVV10": 1.15, "rev-vdW-DF2": 1.22, "RPBE": 1.46}, {"member": "NF₃", "note": "Its own record lists a doubt.", "r²SCAN+rVV10": 0.2, "rev-vdW-DF2": 0.15, "RPBE": 0.2}, {"member": "SF₆", "note": "Its own record lists a doubt.", "r²SCAN+rVV10": 0.44, "rev-vdW-DF2": 0.2, "RPBE": 0.41}, {"member": "XeF₂", "note": "A path with no barrier was found."}], "agreement": {"margin": 0.03, "all methods but RPBE": {"on_each_member's_sign": {"agree": 10, "disagree": 0}, "on_each_pair's_order": {"agree": 38, "disagree": 1, "too_close_to_tell": 6}}, "all methods": {"on_each_member's_sign": {"agree": 10, "disagree": 0}, "on_each_pair's_order": {"agree": 38, "disagree": 1, "too_close_to_tell": 6}}, "rev-vdW-DF2 against r²SCAN+rVV10": {"on_each_member's_sign": {"agree": 10, "disagree": 0}, "on_each_pair's_order": {"agree": 38, "disagree": 1, "too_close_to_tell": 6}, "mean_difference": 0.015, "mean_absolute_difference_as_percent_of_the_mean_size": 8.9, "mean_absolute_difference_in_changes_between_members_as_percent_of_their_mean_size": 12.2}, "RPBE against r²SCAN+rVV10": {"on_each_member's_sign": {"agree": 10, "disagree": 0}, "on_each_pair's_order": {"agree": 39, "disagree": 1, "too_close_to_tell": 5}, "mean_difference": 0.165, "mean_absolute_difference_as_percent_of_the_mean_size": 19.7, "mean_absolute_difference_in_changes_between_members_as_percent_of_their_mean_size": 16.6}}}, {"quantity": "the largest rise on the whole way from the reactants to the products, any desorption included, in eV", "methods_and_checks": ["Plane-wave PAW DFT on slabs in the DFT code, with no zero-point terms. A learned potential proposed the structures, r²SCAN+rVV10 converged them, and any other method is a single point on those. This sort of step hasn't been checked against measurements. Where 17 saddles from the same search were set against experiments, mostly for small molecules on silicon and metals, r²SCAN+rVV10's energy from the gas was off by 0.38 eV on average (70% of their mean size), and too low in 16. In a related check of 14 measured bonds of H, O, Cl and I atoms to metals, r²SCAN+rVV10 overbound by a mean 12% (28% in the four with a halogen), where RPBE erred by 5%. RPBE has no dispersion term, so can put a state that dispersion binds, as it does a large adsorbed molecule, far too high. The methods' agreement is therefore also counted without it."], "members": [{"member": "CCl₄", "r²SCAN+rVV10": 0.18, "rev-vdW-DF2": 0.21, "RPBE": 0.73}, {"member": "CF₄", "r²SCAN+rVV10": 1.97, "rev-vdW-DF2": 1.95, "RPBE": 2.23}, {"member": "CHF₃", "r²SCAN+rVV10": 1.88, "rev-vdW-DF2": 1.93, "RPBE": 2.23}, {"member": "CH₃Cl", "r²SCAN+rVV10": 0.86, "rev-vdW-DF2": 0.94, "RPBE": 1.22}, {"member": "CH₃F", "r²SCAN+rVV10": 1.42, "rev-vdW-DF2": 1.51, "RPBE": 1.79}, {"member": "ClF₃", "note": "No saddle was found.", "r²SCAN+rVV10": 0.0}, {"member": "Cl₂", "note": "No saddle was found.", "r²SCAN+rVV10": 0.0}, {"member": "HBr", "r²SCAN+rVV10": 0.16, "rev-vdW-DF2": 0.22, "RPBE": 0.52}, {"member": "HCl", "r²SCAN+rVV10": 0.43, "rev-vdW-DF2": 0.51, "RPBE": 0.84}, {"member": "HF", "r²SCAN+rVV10": 1.15, "rev-vdW-DF2": 1.22, "RPBE": 1.46}, {"member": "NF₃", "note": "Its own record lists a doubt.", "r²SCAN+rVV10": 0.2, "rev-vdW-DF2": 0.15, "RPBE": 0.36}, {"member": "SF₆", "note": "Its own record lists a doubt.", "r²SCAN+rVV10": 0.44, "rev-vdW-DF2": 0.2, "RPBE": 0.58}, {"member": "XeF₂", "note": "No saddle was found.", "r²SCAN+rVV10": 0.0}], "agreement": {"margin": 0.03, "all methods but RPBE": {"on_each_member's_sign": {"agree": 10, "disagree": 0}, "on_each_pair's_order": {"agree": 38, "disagree": 1, "too_close_to_tell": 6}}, "all methods": {"on_each_member's_sign": {"agree": 10, "disagree": 0}, "on_each_pair's_order": {"agree": 38, "disagree": 2, "too_close_to_tell": 5}}, "rev-vdW-DF2 against r²SCAN+rVV10": {"on_each_member's_sign": {"agree": 10, "disagree": 0}, "on_each_pair's_order": {"agree": 38, "disagree": 1, "too_close_to_tell": 6}, "mean_difference": 0.015, "mean_absolute_difference_as_percent_of_the_mean_size": 8.9, "mean_absolute_difference_in_changes_between_members_as_percent_of_their_mean_size": 12.2}, "RPBE against r²SCAN+rVV10": {"on_each_member's_sign": {"agree": 10, "disagree": 0}, "on_each_pair's_order": {"agree": 39, "disagree": 2, "too_close_to_tell": 4}, "mean_difference": 0.327, "mean_absolute_difference_as_percent_of_the_mean_size": 37.6, "mean_absolute_difference_in_changes_between_members_as_percent_of_their_mean_size": 16.7}}}, {"quantity": "the saddle's energy from the gas, in eV", "methods_and_checks": ["Plane-wave PAW DFT on slabs in the DFT code, with no zero-point terms. A learned potential proposed the structures, r²SCAN+rVV10 converged them, and any other method is a single point on those. This sort of step hasn't been checked against measurements. Where 17 saddles from the same search were set against experiments, mostly for small molecules on silicon and metals, r²SCAN+rVV10's energy from the gas was off by 0.38 eV on average (70% of their mean size), and too low in 16. In a related check of 14 measured bonds of H, O, Cl and I atoms to metals, r²SCAN+rVV10 overbound by a mean 12% (28% in the four with a halogen), where RPBE erred by 5%. RPBE has no dispersion term, so can put a state that dispersion binds, as it does a large adsorbed molecule, far too high. The methods' agreement is therefore also counted without it."], "members": [{"member": "CCl₄", "r²SCAN+rVV10": -0.36, "rev-vdW-DF2": -0.16, "RPBE": 0.73}, {"member": "CF₄", "r²SCAN+rVV10": 1.76, "rev-vdW-DF2": 1.83, "RPBE": 2.23}, {"member": "CHF₃", "r²SCAN+rVV10": 1.65, "rev-vdW-DF2": 1.79, "RPBE": 2.23}, {"member": "CH₃Cl", "r²SCAN+rVV10": 0.47, "rev-vdW-DF2": 0.66, "RPBE": 1.22}, {"member": "CH₃F", "r²SCAN+rVV10": 1.16, "rev-vdW-DF2": 1.35, "RPBE": 1.79}, {"member": "ClF₃", "note": "A path with no barrier was found."}, {"member": "Cl₂", "note": "A path with no barrier was found."}, {"member": "HBr", "r²SCAN+rVV10": -0.13, "rev-vdW-DF2": 0.01, "RPBE": 0.52}, {"member": "HCl", "r²SCAN+rVV10": 0.2, "rev-vdW-DF2": 0.34, "RPBE": 0.84}, {"member": "HF", "r²SCAN+rVV10": 0.94, "rev-vdW-DF2": 1.08, "RPBE": 1.48}, {"member": "NF₃", "note": "Its own record lists a doubt.", "r²SCAN+rVV10": -0.01, "rev-vdW-DF2": 0.04, "RPBE": 0.36}, {"member": "SF₆", "note": "Its own record lists a doubt.", "r²SCAN+rVV10": 0.17, "rev-vdW-DF2": 0.03, "RPBE": 0.58}, {"member": "XeF₂", "note": "A path with no barrier was found."}], "agreement": {"margin": 0.03, "all methods but RPBE": {"on_each_member's_sign": {"agree": 7, "disagree": 0, "too_close_to_tell": 3}, "on_each_pair's_order": {"agree": 41, "disagree": 0, "too_close_to_tell": 4}}, "all methods": {"on_each_member's_sign": {"agree": 6, "disagree": 2, "too_close_to_tell": 2}, "on_each_pair's_order": {"agree": 37, "disagree": 4, "too_close_to_tell": 4}}, "rev-vdW-DF2 against r²SCAN+rVV10": {"on_each_member's_sign": {"agree": 7, "disagree": 0, "too_close_to_tell": 3}, "on_each_pair's_order": {"agree": 41, "disagree": 0, "too_close_to_tell": 4}, "mean_difference": 0.112, "mean_absolute_difference_as_percent_of_the_mean_size": 20.4, "mean_absolute_difference_in_changes_between_members_as_percent_of_their_mean_size": 11.6}, "RPBE against r²SCAN+rVV10": {"on_each_member's_sign": {"agree": 7, "disagree": 2, "too_close_to_tell": 1}, "on_each_pair's_order": {"agree": 39, "disagree": 4, "too_close_to_tell": 2}, "mean_difference": 0.613, "mean_absolute_difference_as_percent_of_the_mean_size": 89.5, "mean_absolute_difference_in_changes_between_members_as_percent_of_their_mean_size": 25.3}}}, {"quantity": "the adsorption energy, in eV", "methods_and_checks": ["Plane-wave PAW DFT on slabs in the DFT code, with no zero-point terms. A learned potential proposed the structures, r²SCAN+rVV10 converged them, and any other method is a single point on those. This sort of step hasn't been checked against measurements. Where 17 saddles from the same search were set against experiments, mostly for small molecules on silicon and metals, r²SCAN+rVV10's energy from the gas was off by 0.38 eV on average (70% of their mean size), and too low in 16. In a related check of 14 measured bonds of H, O, Cl and I atoms to metals, r²SCAN+rVV10 overbound by a mean 12% (28% in the four with a halogen), where RPBE erred by 5%. RPBE has no dispersion term, so can put a state that dispersion binds, as it does a large adsorbed molecule, far too high. The methods' agreement is therefore also counted without it."], "members": [{"member": "CCl₄", "r²SCAN+rVV10": -0.54, "rev-vdW-DF2": -0.37, "RPBE": 0.41}, {"member": "CF₄", "r²SCAN+rVV10": -0.21, "rev-vdW-DF2": -0.12, "RPBE": 0.15}, {"member": "CHF₃", "r²SCAN+rVV10": -0.23, "rev-vdW-DF2": -0.13, "RPBE": 0.16}, {"member": "CH₃Cl", "r²SCAN+rVV10": -0.39, "rev-vdW-DF2": -0.28, "RPBE": 0.2}, {"member": "CH₃F", "r²SCAN+rVV10": -0.26, "rev-vdW-DF2": -0.16, "RPBE": 0.16}, {"member": "HBr", "r²SCAN+rVV10": -0.3, "rev-vdW-DF2": -0.21, "RPBE": 0.13}, {"member": "HCl", "r²SCAN+rVV10": -0.24, "rev-vdW-DF2": -0.17, "RPBE": 0.09}, {"member": "HF", "r²SCAN+rVV10": -0.21, "rev-vdW-DF2": -0.13, "RPBE": 0.02}, {"member": "NF₃", "note": "Its own record lists a doubt.", "r²SCAN+rVV10": -0.21, "rev-vdW-DF2": -0.11, "RPBE": 0.16}, {"member": "SF₆", "note": "Its own record lists a doubt.", "r²SCAN+rVV10": -0.27, "rev-vdW-DF2": -0.17, "RPBE": 0.17}], "agreement": {"margin": 0.03, "all methods but RPBE": {"on_each_member's_sign": {"agree": 10, "disagree": 0}, "on_each_pair's_order": {"agree": 29, "disagree": 0, "too_close_to_tell": 16}}, "all methods": {"on_each_member's_sign": {"agree": 0, "disagree": 9, "too_close_to_tell": 1}, "on_each_pair's_order": {"agree": 0, "disagree": 21, "too_close_to_tell": 24}}, "rev-vdW-DF2 against r²SCAN+rVV10": {"on_each_member's_sign": {"agree": 10, "disagree": 0}, "on_each_pair's_order": {"agree": 29, "disagree": 0, "too_close_to_tell": 16}, "mean_difference": 0.101, "mean_absolute_difference_as_percent_of_the_mean_size": 35.3, "mean_absolute_difference_in_changes_between_members_as_percent_of_their_mean_size": 24.7}, "RPBE against r²SCAN+rVV10": {"on_each_member's_sign": {"agree": 0, "disagree": 9, "too_close_to_tell": 1}, "on_each_pair's_order": {"agree": 0, "disagree": 20, "too_close_to_tell": 25}, "mean_difference": 0.451, "mean_absolute_difference_as_percent_of_the_mean_size": 157.7, "mean_absolute_difference_in_changes_between_members_as_percent_of_their_mean_size": 184.9}}}, {"quantity": "the reaction energy, in eV", "methods_and_checks": ["Plane-wave PAW DFT on slabs in the DFT code, with no zero-point terms. A learned potential proposed the structures, r²SCAN+rVV10 converged them, and any other method is a single point on those. This sort of step hasn't been checked against measurements. Where 17 saddles from the same search were set against experiments, mostly for small molecules on silicon and metals, r²SCAN+rVV10's energy from the gas was off by 0.38 eV on average (70% of their mean size), and too low in 16. In a related check of 14 measured bonds of H, O, Cl and I atoms to metals, r²SCAN+rVV10 overbound by a mean 12% (28% in the four with a halogen), where RPBE erred by 5%. RPBE has no dispersion term, so can put a state that dispersion binds, as it does a large adsorbed molecule, far too high. The methods' agreement is therefore also counted without it. A member's note names its product. In a plain one just one of the gas's bonds has parted, no halogen has taken the site of one of the surface's anions, and no two of those have bonded. A product that has reacted further can lie far lower, and so doesn't compare with plain ones."], "members": [{"member": "CCl₄", "note": "Its path ends as CCl₃ (on 1 Ag) + Cl (on 3 Ag).", "r²SCAN+rVV10": -1.92, "rev-vdW-DF2": -1.31, "RPBE": -0.07}, {"member": "CF₄", "note": "Its path ends as CF₃ (on 1 Ag) + F (on 3 Ag).", "r²SCAN+rVV10": 0.45, "rev-vdW-DF2": 0.73, "RPBE": 1.35}, {"member": "CHF₃", "note": "Its path ends as CHF₂ (on 1 Ag) + F (on 3 Ag). It's to the lowest product found, which is at another bond or site than the path. The path's own is +0.66 eV in r²SCAN+rVV10. The lowest product found with no other bond of the gas parted is another form of CHF₂ (on 1 Ag) + F (on 3 Ag).", "r²SCAN+rVV10": 0.59, "rev-vdW-DF2": 0.86, "RPBE": 1.49}, {"member": "CH₃Cl", "note": "Its path ends as CH₃ (on 2 Ag) + Cl (on 3 Ag).", "r²SCAN+rVV10": -0.8, "rev-vdW-DF2": -0.37, "RPBE": 0.43}, {"member": "CH₃F", "note": "Its path ends as CH₃ (on 2 Ag) + F (on 3 Ag).", "r²SCAN+rVV10": -0.07, "rev-vdW-DF2": 0.36, "RPBE": 1.0}, {"member": "ClF₃", "note": "Its path ends as ClF₂ (on 3 Ag) + F (on 3 Ag). It's to the lowest product found, which is at another bond or site than the path. The path's own is -4.86 eV in r²SCAN+rVV10. The lowest product found with no other bond of the gas parted is ClF₂ (on 4 Ag) + F (on 3 Ag).", "r²SCAN+rVV10": -4.92, "rev-vdW-DF2": -4.14, "RPBE": -3.27}, {"member": "Cl₂", "note": "Its path ends as 2 Cl (each on 3 Ag). It's to the lowest product found, which is at another bond or site than the path. The path's own is -3.99 eV in r²SCAN+rVV10. The lowest product found is another form of 2 Cl (each on 3 Ag).", "r²SCAN+rVV10": -4.07, "rev-vdW-DF2": -3.36, "RPBE": -2.55}, {"member": "HBr", "note": "Its path ends as Br (on 3 Ag) + H (on 3 Ag). It's to the lowest product found, which is at another bond or site than the path. The path's own is -1.28 eV in r²SCAN+rVV10. The lowest product found is another form of Br (on 3 Ag) + H (on 3 Ag).", "r²SCAN+rVV10": -1.34, "rev-vdW-DF2": -0.99, "RPBE": -0.41}, {"member": "HCl", "note": "Its path ends as Cl (on 3 Ag) + H (on 3 Ag). It's to the lowest product found, which is at another bond or site than the path. The path's own is -0.93 eV in r²SCAN+rVV10. The lowest product found is another form of Cl (on 3 Ag) + H (on 3 Ag).", "r²SCAN+rVV10": -0.98, "rev-vdW-DF2": -0.63, "RPBE": -0.06}, {"member": "HF", "note": "Its path ends as F (on 1 Ag) + H (on 3 Ag). It's to the lowest product found, which is at another bond or site than the path. The path's own is +0.36 eV in r²SCAN+rVV10. The lowest product found is F (on 3 Ag) + H (on 3 Ag).", "r²SCAN+rVV10": 0.01, "rev-vdW-DF2": 0.36, "RPBE": 0.81}, {"member": "NF₃", "note": "Its own record lists a doubt. Its path ends as F (on 3 Ag) + NF₂ (near the surface, with no covalent bond to it). It's to the lowest product found, which is at another bond or site than the path. The path's own is -1.42 eV in r²SCAN+rVV10. The lowest product found with no other bond of the gas parted is F (on 3 Ag) + NF₂ (on 2 Ag).", "r²SCAN+rVV10": -1.82, "rev-vdW-DF2": -1.31, "RPBE": -0.52}, {"member": "SF₆", "note": "Its own record lists a doubt. The value isn't for a plain product, since three of the gas's bonds have parted. A separate search gave no usable product with just one of the gas's bonds parted. Its path ends as 3 F (each on 2 Ag) + SF₃ (near the surface, with no covalent bond to it), where the SF₃ is held as a cation, with a Bader charge of +0.6. It's to the lowest product found, which is at another bond or site than the path. The path's own is -1.74 eV in r²SCAN+rVV10. r²SCAN+rVV10 chose that product, and in RPBE the record's other one is lower. The lowest product found with the same fragments as the path's end is 3 F (each on 3 Ag) + SF₃ (on 1 Ag).", "r²SCAN+rVV10": -2.17, "rev-vdW-DF2": -1.67, "RPBE": -0.67}, {"member": "XeF₂", "note": "Its path ends as F (on 3 Ag) + XeF (on 2 Ag). It's to the lowest product found, which is at another bond or site than the path. The path's own is -1.93 eV in r²SCAN+rVV10. The lowest product found with no other bond of the gas parted is another form of F (on 3 Ag) + XeF (on 2 Ag).", "r²SCAN+rVV10": -1.98, "rev-vdW-DF2": -1.48, "RPBE": -0.88}], "agreement": {"margin": 0.03, "all methods but RPBE": {"on_each_member's_sign": {"agree": 11, "disagree": 1, "too_close_to_tell": 1}, "on_each_pair's_order": {"agree": 76, "disagree": 0, "too_close_to_tell": 2}}, "all methods": {"on_each_member's_sign": {"agree": 10, "disagree": 2, "too_close_to_tell": 1}, "on_each_pair's_order": {"agree": 73, "disagree": 4, "too_close_to_tell": 1}}, "rev-vdW-DF2 against r²SCAN+rVV10": {"on_each_member's_sign": {"agree": 11, "disagree": 1, "too_close_to_tell": 1}, "on_each_pair's_order": {"agree": 76, "disagree": 0, "too_close_to_tell": 2}, "mean_difference": 0.467, "mean_absolute_difference_as_percent_of_the_mean_size": 28.7, "mean_absolute_difference_in_changes_between_members_as_percent_of_their_mean_size": 9.7}, "RPBE against r²SCAN+rVV10": {"on_each_member's_sign": {"agree": 10, "disagree": 2, "too_close_to_tell": 1}, "on_each_pair's_order": {"agree": 73, "disagree": 4, "too_close_to_tell": 1}, "mean_difference": 1.21, "mean_absolute_difference_as_percent_of_the_mean_size": 74.2, "mean_absolute_difference_in_changes_between_members_as_percent_of_their_mean_size": 20.7}}}]}